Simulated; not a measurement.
{"formula": "HgAl2S4", "space_group": "I-4", "property": "second-order optical susceptibility", "method": {"name": "r²SCAN perturbation theory to third order, for the electrons at low frequency with the ions held", "program": "The DFT code, with our own scripts for the figures over directions", "known_error": "In our tests on 17 crystals with gaps over 1.5 eV in r²SCAN, a main entry was typically 15% from the one measured with infrared light and at worst 3 times it, in NaNO₂, and small entries were far rougher."}, "notes": ["The response has local fields but no excitons, and keeps r²SCAN's own gap, which is about 2.5 eV on its k-mesh, though a mesh can miss the band edges.", "d is half of χ⁽²⁾, in Voigt's notation with x, y and z along a, b and c. Symmetry, and Kleinman's at low frequency, gives the entries that aren't listed, and all change sign in the inverted crystal.", "A powder's d is Kurtz and Perry's root mean square over orientations, which ignores phase matching. The largest d is a size, without its sign.", "Miller's ratio is the powder's d over the cube of the mean linear susceptibility.", "The tests that give the known error had no compound of Hg.", "The values leave out spin–orbit coupling.", "The remaining notes are on the crystal's structure and ground state.", "The gap in r²SCAN is typically 20 to 30% too narrow, by our tests."], "values": {"powder_d_pm_per_V": 12.9, "largest_d_with_pump_and_harmonic_polarised_alike_pm_per_V": 17.7, "light_polarised_for_that_d": "at θ = 55° from z and φ = −37° from x", "d_pm_per_V": {"d14": 14.8, "d31": -4.05}, "refractive_indices_for_light_polarised": {"across c": 2.323, "along c": 2.235}, "miller_ratio_pm_per_V": 0.167}, "structure": {"cell": {"a": 5.581, "c": 10.233}, "sites": [["Hg", "2a", 0, 0, 0], ["Al", "2b", 0, 0, 0.5], ["Al", "2c", 0, 0.5, 0.25], ["S", "8g", 0.2331, 0.2199, 0.6352]], "relaxed_in": "r²SCAN", "starting_structure": "a measured one from the Crystallography Open Database"}, "ground_state": {"method": "r²SCAN", "program": "dft", "energy_above_hull_meV_per_atom": 0, "magnetic_order": "none"}, "run_times": {"this_property": ["r²SCAN DFPT Raman tensors and χ⁽²⁾ with their ground state (7 atoms, 4×4×4 k-mesh, 7×7×7 k-mesh for the density and further k-points of its own for the field's response): 69 s on 16 vCPUs (AMD EPYC)."]}}